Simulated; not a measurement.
{"material": "YPt₂ on GaP(110)", "family": "metallic compounds on III–V and II–VI semiconductors", "design": {"semiconductor": "GaP", "face": "(110)", "contact": "YPt2"}, "name": "YPt₂ on GaP(110)", "semiconductor": "GaP", "semiconductor_face": "(110)", "contact": "YPt2", "contact_structure": "relaxed from COD 2310882", "contact_space_group": "Fd-3m", "spin": "none, so any magnetic order is left out", "terminating_element": null, "segregated_element": null, "method": "Periodic cells of alternating semiconductor and contact, each with two interfaces and its own orientation of the contact, which takes the strain. The learned potential PET-MAD chose each cell's endings and arrangement. Our DFT code then relaxed all but the semiconductor's middle in r²SCAN (PAW, 480 eV). A barrier joins r²SCAN's Fermi level to the bulk's HSE06 band edges through the electrostatic potential in that middle, with spin–orbit coupling in the valence edge. It and the interface energy are means of the cell's two interfaces. The interface energy is against the bulk semiconductor and the strained contact, whose strain energy is the learned potential's, at the chemical potentials given, and against the pure element for any added atoms. A relaxation has settled once its forces are under 0.12 eV/Å and the next step promises under 0.03 eV, or once they are under 0.35 eV/Å and two steps have gained under 0.03 eV.", "check_against_measurements": {"summary": "This method failed its comparison with measurements on such contacts. Against 47 published barriers of cleanly laid contacts on III–V crystals, nearly all pure metals and two on an antimony-covered face, it was 0.30 eV off (root mean square), and 0.19 eV too low on average. The difference between two contacts on one crystal was 0.22 eV off, which is worse than the 0.17 eV of predicting none, though the difference between two semiconductors under one metal did beat that. These compounds, the ordered alloys and interface energies are unchecked. So these values are this method's, and aren't known to be a real contact's.", "properties": {}}, "notes": ["every interface is clean and at 0 K; the search lets the outer 3 to 4 Å of each crystal mix, which for a reactive metal can take up most or all of the contact, as that may be only 11 Å thick", "the search is short and can miss the lowest arrangement, and the barriers have no image lowering or band bending", "the k-mesh is shifted to leave out the zone's centre, so states at a band's very edge aren't sampled; a negative barrier means that the Fermi level lies in the band, and its size is rough", "VASP supplied the band edges' small steps from the k-mesh to the true extrema, and the spin–orbit shift"], "caution": "Some of these results are doubtful; see the notes after them.", "electron_barrier_eV": 1.22, "hole_barrier_eV": 1.02, "hse06_band_gap_eV": 2.23, "interface_energy_J_per_m2": 0.53, "values_are": "means over the cells", "cells_without_a_result": 0, "barrier_standard_error_eV": 0.1, "barrier_standard_error_is": "from the difference between a cell's two interfaces", "chemical_potentials_against_the_elements_eV": {"Ga": -0.53, "P": -0.53, "Y": -1.78, "Pt": -0.89}, "cells": [{"contact_face": "(110)", "contact_strains_percent": [0.8, 0.8], "area_angstrom2": 42.0, "formula": "Ga25P26Pt22Y12", "electron_barrier_eV": 1.26, "hole_barrier_eV": 0.97, "interface_energy_J_per_m2": 0.55, "k_mesh": [6, 4, 1], "largest_force_eV_per_angstrom": 0.058, "relaxation_settled": true, "thickest_mixed_layer_angstrom": 0.7, "contact_atoms": 34, "contact_atoms_over_3.6_angstrom_from_the_semiconductors": 22, "structure_from_the_learned_potential": {"lattice_angstrom": [[0.0, 5.45, 0.0], [-7.707, 0.0, 0.0], [-0.19, -0.172, 40.001]], "species": ["Pt", "Pt", "Pt", "Pt", "Y", "Y", "Pt", "Pt", "Y", "Ga", "P", "P", "P", "P", "Ga", "Ga", "Ga", "Ga", "P", "P", "Ga", "P", "Ga", "P", "Ga", "P", "Ga", "P", "Ga", "P", "Ga", "P", "Ga", "P", "Ga", "P", "Ga", "P", "Ga", "P", "Ga", "P", "Ga", "P", "Ga", "P", "Ga", "P", "P", "P", "Ga", "Ga", "Ga", "Ga", "P", "P", "P", "P", "Y", "Ga", "Ga", "Pt", "Pt", "Y", "Pt", "Y", "Pt", "Pt", "Pt", "Y", "Y", "Pt", "Pt", "Pt", "Pt", "Y", "Y", "Pt", "Pt", "Pt", "Pt", "Y", "Y", "Pt", "Pt"], "cartesian_positions_angstrom": [[-0.032, 0.446, -16.022], [-3.876, 3.164, -15.945], [-1.944, 1.752, -14.672], [-1.857, 4.47, -14.623], [-6.747, 3.17, -14.691], [-4.55, 0.408, -14.242], [-3.983, 3.112, -13.257], [-7.546, 0.567, -13.309], [-1.398, 2.766, -12.043], [-5.851, 1.993, -11.928], [-4.634, 4.653, -11.669], [-6.872, 4.506, -11.674], [-1.923, 1.31, -9.717], [-5.779, 1.488, -9.587], [-3.914, 5.494, -9.559], [-7.631, 5.499, -9.56], [-1.922, 2.662, -7.754], [-5.775, 2.8, -7.658], [-3.823, 4.082, -7.69], [-0.019, 4.077, -7.695], [-3.837, 0.004, -5.772], [-5.776, 1.356, -5.787], [-0.008, 0.004, -5.776], [-1.923, 1.369, -5.78], [-1.927, 2.725, -3.854], [-3.854, 4.088, -3.854], [-5.781, 2.725, -3.854], [0.0, 4.088, -3.854], [0.0, 0.0, -1.927], [-1.927, 1.362, -1.927], [-3.854, 0.0, -1.927], [-5.781, 1.362, -1.927], [-5.781, 2.725, 0.0], [0.0, 4.088, 0.0], [-1.927, 2.725, 0.0], [-3.854, 4.088, 0.0], [-3.854, 0.0, 1.927], [-5.781, 1.362, 1.927], [0.0, 0.0, 1.927], [-1.927, 1.362, 1.927], [-1.927, 2.725, 3.854], [-3.854, 4.088, 3.854], [-5.781, 2.725, 3.854], [0.0, 4.088, 3.854], [-0.011, 0.004, 5.771], [-1.932, 1.363, 5.779], [-3.847, 0.001, 5.772], [-5.781, 1.36, 5.794], [-3.834, 4.082, 7.696], [-0.034, 4.064, 7.682], [-5.784, 2.79, 7.678], [-1.941, 2.653, 7.748], [-7.632, 5.495, 9.524], [-3.914, 5.498, 9.564], [-5.786, 1.47, 9.617], [-1.917, 1.341, 9.758], [-6.834, 4.479, 11.619], [-4.519, 4.472, 11.696], [-1.579, 3.176, 11.929], [-6.14, 2.002, 11.941], [-2.752, 0.582, 12.6], [-0.087, 0.443, 13.161], [-4.162, 2.804, 13.283], [-5.041, 0.206, 14.471], [-2.172, 4.448, 14.636], [-7.036, 3.004, 14.732], [-2.018, 1.752, 14.771], [-0.12, 0.24, 15.936], [-4.083, 3.015, 15.991], [-1.218, 3.019, 17.412], [-3.138, 0.296, 17.287], [-6.005, 4.336, 17.377], [-5.97, 1.61, 17.341], [-4.057, 2.991, 18.685], [-0.269, 0.291, 18.614], [-5.027, 0.269, 20.0], [-6.918, 2.997, 20.033], [-2.136, 1.635, 20.041], [-2.142, 4.374, 20.027], [-0.162, 0.265, 21.298], [-4.052, 3.002, 21.371], [-1.222, 2.999, 22.662], [-3.168, 0.266, 22.735], [-5.965, 4.392, 22.697], [-6.006, 1.662, 22.684]]}, "structure_relaxed_in_r2scan": {"lattice_angstrom": [[0.0, 5.45, 0.0], [-7.707, 0.0, 0.0], [-0.194, -0.18, 40.011]], "species": ["Pt", "Pt", "Pt", "Pt", "Y", "Y", "Pt", "Pt", "Y", "Ga", "P", "P", "P", "P", "Ga", "Ga", "Ga", "Ga", "P", "P", "Ga", "P", "Ga", "P", "Ga", "P", "Ga", "P", "Ga", "P", "Ga", "P", "Ga", "P", "Ga", "P", "Ga", "P", "Ga", "P", "Ga", "P", "Ga", "P", "Ga", "P", "Ga", "P", "P", "P", "Ga", "Ga", "Ga", "Ga", "P", "P", "P", "P", "Y", "Ga", "Ga", "Pt", "Pt", "Y", "Pt", "Y", "Pt", "Pt", "Pt", "Y", "Y", "Pt", "Pt", "Pt", "Pt", "Y", "Y", "Pt", "Pt", "Pt", "Pt", "Y", "Y", "Pt", "Pt"], "cartesian_positions_angstrom": [[-0.014, 0.473, -16.004], [-3.874, 3.12, -15.946], [-1.944, 1.74, -14.657], [-1.861, 4.47, -14.661], [-6.759, 3.166, -14.702], [-4.568, 0.391, -14.283], [-3.987, 3.106, -13.27], [-7.593, 0.5, -13.271], [-1.408, 2.809, -12.087], [-5.892, 1.997, -11.944], [-4.616, 4.641, -11.686], [-6.853, 4.482, -11.648], [-1.918, 1.335, -9.743], [-5.775, 1.478, -9.594], [-3.905, 5.505, -9.565], [-7.638, 5.498, -9.553], [-1.921, 2.665, -7.766], [-5.777, 2.798, -7.67], [-3.82, 4.085, -7.699], [-0.022, 4.081, -7.686], [-3.836, 0.003, -5.777], [-5.774, 1.36, -5.79], [-0.008, 0.008, -5.773], [-1.923, 1.373, -5.785], [-1.927, 2.725, -3.854], [-3.854, 4.088, -3.854], [-5.781, 2.725, -3.854], [0.0, 4.088, -3.854], [0.0, 0.0, -1.927], [-1.927, 1.362, -1.927], [-3.854, 0.0, -1.927], [-5.781, 1.362, -1.927], [-5.781, 2.725, 0.0], [0.0, 4.088, 0.0], [-1.927, 2.725, 0.0], [-3.854, 4.088, 0.0], [-3.854, 0.0, 1.927], [-5.781, 1.362, 1.927], [0.0, 0.0, 1.927], [-1.927, 1.362, 1.927], [-1.927, 2.725, 3.854], [-3.854, 4.088, 3.854], [-5.781, 2.725, 3.854], [0.0, 4.088, 3.854], [-0.008, 0.011, 5.768], [-1.932, 1.364, 5.769], [-3.849, 0.004, 5.778], [-5.779, 1.368, 5.797], [-3.831, 4.091, 7.707], [-0.033, 4.076, 7.67], [-5.784, 2.792, 7.693], [-1.935, 2.664, 7.737], [-7.656, 5.502, 9.522], [-3.908, 5.507, 9.585], [-5.79, 1.463, 9.624], [-1.921, 1.373, 9.733], [-6.846, 4.463, 11.596], [-4.545, 4.486, 11.729], [-1.549, 3.144, 11.956], [-6.151, 2.007, 11.955], [-2.717, 0.571, 12.644], [-0.103, 0.412, 13.161], [-4.154, 2.793, 13.286], [-5.042, 0.184, 14.455], [-2.181, 4.452, 14.682], [-7.004, 3.005, 14.781], [-1.991, 1.77, 14.785], [-0.102, 0.263, 15.937], [-4.099, 2.963, 15.986], [-1.221, 3.025, 17.43], [-3.154, 0.293, 17.282], [-5.999, 4.337, 17.362], [-5.969, 1.603, 17.39], [-4.044, 3.027, 18.687], [-0.274, 0.276, 18.625], [-5.02, 0.277, 19.996], [-6.913, 2.992, 20.047], [-2.141, 1.623, 20.05], [-2.134, 4.369, 20.053], [-0.147, 0.247, 21.313], [-4.059, 3.01, 21.378], [-1.208, 3.0, 22.669], [-3.185, 0.255, 22.73], [-5.946, 4.41, 22.742], [-6.024, 1.679, 22.68]]}}, {"contact_face": "(100)", "contact_strains_percent": [0.8, -5.0], "area_angstrom2": 84.0, "formula": "Ga46P51Pt42Y24", "electron_barrier_eV": 1.45, "hole_barrier_eV": 0.78, "interface_energy_J_per_m2": 0.41, "rough_electron_barriers_at_the_semiconductors_upper_and_lower_faces_from_the_field_in_its_middle_eV": [1.37, 1.54], "k_mesh": [6, 2, 1], "largest_force_eV_per_angstrom": 0.081, "relaxation_settled": true, "thickest_mixed_layer_angstrom": 0.2, "contact_atoms": 66, "contact_atoms_over_3.6_angstrom_from_the_semiconductors": 42, "structure_from_the_learned_potential": {"lattice_angstrom": [[0.0, 5.45, 0.0], [-15.415, 0.0, 0.0], [5.478, -0.212, 38.889]], "species": ["Pt", "Pt", "Pt", "Pt", "Pt", "Pt", "Y", "Y", "Y", "Pt", "Pt", "Pt", "Pt", "Pt", "Pt", "Y", "Y", "P", "P", "Y", "P", "P", "P", "P", "P", "P", "Ga", "Ga", "Ga", "Ga", "Ga", "Ga", "Ga", "Ga", "P", "P", "P", "P", "Ga", "P", "Ga", "P", "Ga", "P", "Ga", "P", "Ga", "P", "Ga", "P", "Ga", "P", "Ga", "P", "Ga", "P", "Ga", "P", "Ga", "P", "Ga", "P", "Ga", "P", "Ga", "P", "Ga", "P", "Ga", "P", "Ga", "P", "Ga", "P", "Ga", "P", "Ga", "P", "Ga", "P", "Ga", "P", "Ga", "P", "Ga", "P", "Ga", "P", "Ga", "P", "Ga", "P", "Ga", "P", "P", "P", "P", "P", "Ga", "Ga", "Ga", "Ga", "Ga", "Ga", "Ga", "Ga", "P", "P", "P", "P", "Ga", "P", "Ga", "P", "P", "Y", "Y", "Y", "Pt", "Pt", "Pt", "Pt", "Pt", "Pt", "Y", "Y", "Y", "Pt", "Pt", "Pt", "Pt", "Pt", "Pt", "Y", "Y", "Y", "Pt", "Pt", "Pt", "Pt", "Pt", "Pt", "Y", "Y", "Y", "Pt", "Pt", "Pt", "Pt", "Pt", "Pt", "Y", "Y", "Y", "Pt", "Pt", "Pt", "Pt", "Pt", "Pt", "Y", "Y", "Y"], "cartesian_positions_angstrom": [[-12.439, 1.994, -15.672], [-7.276, 2.006, -15.693], [-2.083, 1.993, -15.568], [-4.682, 1.978, -15.327], [-9.844, 1.929, -15.283], [-14.96, 1.904, -14.978], [-10.761, 4.678, -14.486], [-5.697, 4.726, -14.459], [-0.574, 4.638, -14.172], [-8.216, 0.602, -13.554], [-8.29, 3.305, -13.534], [-3.26, 0.61, -13.492], [-13.168, 0.589, -13.431], [-13.248, 3.315, -13.416], [-3.299, 3.292, -13.454], [-5.778, 2.033, -12.294], [-10.681, 1.98, -12.256], [-11.893, 4.634, -11.954], [-7.175, 4.646, -11.961], [0.032, 1.868, -11.8], [-2.838, 4.677, -11.688], [-0.64, 4.543, -11.438], [-9.663, 1.333, -9.751], [-13.558, 1.449, -9.687], [-1.847, 1.593, -9.594], [-5.71, 1.378, -9.646], [-7.675, 5.466, -9.704], [-11.679, 5.466, -9.644], [-3.684, 5.59, -9.566], [-0.065, 5.542, -9.306], [-9.641, 2.673, -7.801], [-13.493, 2.703, -7.715], [-5.746, 2.74, -7.73], [-1.927, 2.776, -7.631], [-7.71, 4.052, -7.793], [-11.569, 4.055, -7.757], [-3.835, 4.13, -7.704], [-15.396, 4.075, -7.554], [-11.543, -0.018, -5.811], [-13.459, 1.365, -5.768], [-7.713, -0.021, -5.833], [-9.631, 1.366, -5.811], [-3.867, 0.019, -5.772], [-5.792, 1.374, -5.789], [0.016, 0.049, -5.717], [-1.934, 1.369, -5.746], [-9.634, 2.725, -3.854], [-11.561, 4.088, -3.854], [-5.781, 2.725, -3.854], [-7.708, 4.088, -3.854], [-1.927, 2.725, -3.854], [-3.854, 4.088, -3.854], [-13.488, 2.725, -3.854], [0.0, 4.088, -3.854], [-7.708, 0.0, -1.927], [-9.634, 1.362, -1.927], [-3.854, 0.0, -1.927], [-5.781, 1.362, -1.927], [0.0, 0.0, -1.927], [-1.927, 1.362, -1.927], [-11.561, 0.0, -1.927], [-13.488, 1.362, -1.927], [-5.781, 2.725, 0.0], [-7.708, 4.088, 0.0], [-1.927, 2.725, 0.0], [-3.854, 4.088, 0.0], [-13.488, 2.725, 0.0], [0.0, 4.088, 0.0], [-9.634, 2.725, 0.0], [-11.561, 4.088, 0.0], [-3.854, 0.0, 1.927], [-5.781, 1.362, 1.927], [0.0, 0.0, 1.927], [-1.927, 1.362, 1.927], [-11.561, 0.0, 1.927], [-13.488, 1.362, 1.927], [-7.708, 0.0, 1.927], [-9.634, 1.362, 1.927], [-1.927, 2.725, 3.854], [-3.854, 4.088, 3.854], [-13.488, 2.725, 3.854], [0.0, 4.088, 3.854], [-9.634, 2.725, 3.854], [-11.561, 4.088, 3.854], [-5.781, 2.725, 3.854], [-7.708, 4.088, 3.854], [-0.007, -0.004, 5.782], [-1.934, 1.355, 5.778], [-11.573, 0.001, 5.79], [-13.488, 1.366, 5.781], [-7.706, 0.022, 5.749], [-9.645, 1.362, 5.78], [-3.848, -0.016, 5.804], [-5.774, 1.359, 5.769], [-7.724, 4.064, 7.631], [-0.014, 4.059, 7.682], [-3.853, 4.058, 7.738], [-11.562, 4.11, 7.745], [-9.663, 2.736, 7.693], [-13.491, 2.734, 7.708], [-5.771, 2.71, 7.699], [-1.939, 2.686, 7.729], [-7.629, 5.468, 9.457], [-15.425, 5.433, 9.568], [-11.589, 5.508, 9.662], [-3.868, 5.414, 9.672], [-13.525, 1.413, 9.646], [-9.626, 1.442, 9.673], [-5.739, 1.399, 9.626], [-1.932, 1.362, 9.675], [-9.771, 3.156, 11.353], [-7.744, 4.311, 11.518], [-15.388, 4.454, 11.785], [-11.854, 4.419, 11.89], [-3.748, 4.51, 11.982], [-6.986, 1.644, 12.046], [-2.445, 1.822, 12.359], [-13.265, 1.797, 12.353], [-4.993, 3.16, 13.529], [-4.906, 0.436, 13.556], [-10.734, 3.028, 13.624], [-0.095, 3.07, 13.756], [-10.892, 0.339, 13.606], [-0.082, 0.419, 13.804], [-8.097, 4.397, 14.261], [-2.575, 4.499, 14.6], [-13.142, 4.485, 14.686], [-6.777, 1.727, 15.09], [-1.667, 1.777, 15.545], [-11.904, 1.828, 15.722], [-9.342, 1.579, 15.449], [-14.503, 1.787, 15.948], [-4.268, 1.817, 15.804], [-5.407, 4.486, 16.414], [-0.181, 4.484, 16.787], [-10.494, 4.461, 16.582], [-2.79, 3.105, 17.639], [-13.026, 3.075, 17.786], [-7.962, 3.12, 17.29], [-2.818, 0.372, 17.565], [-13.014, 0.337, 17.663], [-7.904, 0.399, 17.409], [-5.418, 1.738, 18.42], [-0.229, 1.763, 18.637], [-10.421, 1.734, 18.462], [-1.341, 4.515, 19.424], [-11.58, 4.5, 19.551], [-6.453, 4.407, 19.229], [-3.916, 4.51, 19.674], [-14.172, 4.514, 19.736], [-9.01, 4.456, 19.576], [-2.881, 1.776, 20.495], [-12.99, 1.767, 20.562], [-7.925, 1.77, 20.498], [-0.243, 0.425, 21.486], [-10.392, 0.422, 21.579], [-5.45, 0.401, 21.423], [-0.234, 3.145, 21.488], [-10.39, 3.128, 21.612], [-5.401, 3.135, 21.464], [-2.787, 4.504, 22.358], [-13.012, 4.494, 22.465], [-7.977, 4.496, 22.491]]}, "structure_relaxed_in_r2scan": {"lattice_angstrom": [[0.0, 5.45, 0.0], [-15.415, 0.0, 0.0], [5.5, -0.222, 38.89]], "species": ["Pt", "Pt", "Pt", "Pt", "Pt", "Pt", "Y", "Y", "Y", "Pt", "Pt", "Pt", "Pt", "Pt", "Pt", "Y", "Y", "P", "P", "Y", "P", "P", "P", "P", "P", "P", "Ga", "Ga", "Ga", "Ga", "Ga", "Ga", "Ga", "Ga", "P", "P", "P", "P", "Ga", "P", "Ga", "P", "Ga", "P", "Ga", "P", "Ga", "P", "Ga", "P", "Ga", "P", "Ga", "P", "Ga", "P", "Ga", "P", "Ga", "P", "Ga", "P", "Ga", "P", "Ga", "P", "Ga", "P", "Ga", "P", "Ga", "P", "Ga", "P", "Ga", "P", "Ga", "P", "Ga", "P", "Ga", "P", "Ga", "P", "Ga", "P", "Ga", "P", "Ga", "P", "Ga", "P", "Ga", "P", "P", "P", "P", "P", "Ga", "Ga", "Ga", "Ga", "Ga", "Ga", "Ga", "Ga", "P", "P", "P", "P", "Ga", "P", "Ga", "P", "P", "Y", "Y", "Y", "Pt", "Pt", "Pt", "Pt", "Pt", "Pt", "Y", "Y", "Y", "Pt", "Pt", "Pt", "Pt", "Pt", "Pt", "Y", "Y", "Y", "Pt", "Pt", "Pt", "Pt", "Pt", "Pt", "Y", "Y", "Y", "Pt", "Pt", "Pt", "Pt", "Pt", "Pt", "Y", "Y", "Y", "Pt", "Pt", "Pt", "Pt", "Pt", "Pt", "Y", "Y", "Y"], "cartesian_positions_angstrom": [[-12.466, 1.998, -15.684], [-7.311, 2.01, -15.671], [-2.122, 2.012, -15.594], [-4.708, 1.971, -15.307], [-9.872, 1.931, -15.276], [-14.975, 1.9, -15.02], [-10.787, 4.676, -14.497], [-5.697, 4.733, -14.44], [-0.536, 4.644, -14.192], [-8.265, 0.59, -13.54], [-8.331, 3.3, -13.507], [-3.252, 0.611, -13.487], [-13.21, 0.579, -13.45], [-13.275, 3.304, -13.433], [-3.302, 3.276, -13.442], [-5.749, 2.055, -12.265], [-10.697, 1.982, -12.223], [-11.911, 4.642, -11.98], [-7.159, 4.651, -11.98], [0.077, 1.886, -11.796], [-2.888, 4.672, -11.691], [-0.68, 4.56, -11.458], [-9.641, 1.328, -9.752], [-13.54, 1.432, -9.682], [-1.842, 1.598, -9.598], [-5.692, 1.385, -9.634], [-7.643, 5.465, -9.715], [-11.656, 5.454, -9.653], [-3.678, 5.584, -9.565], [-0.071, 5.538, -9.314], [-9.629, 2.67, -7.798], [-13.487, 2.696, -7.708], [-5.741, 2.747, -7.723], [-1.922, 2.77, -7.622], [-7.702, 4.059, -7.798], [-11.56, 4.049, -7.765], [-3.827, 4.13, -7.704], [-15.39, 4.067, -7.565], [-11.539, -0.021, -5.81], [-13.456, 1.359, -5.769], [-7.706, -0.019, -5.828], [-9.625, 1.364, -5.813], [-3.864, 0.018, -5.769], [-5.787, 1.376, -5.791], [0.019, 0.043, -5.72], [-1.929, 1.362, -5.747], [-9.634, 2.725, -3.854], [-11.561, 4.088, -3.854], [-5.781, 2.725, -3.854], [-7.708, 4.088, -3.854], [-1.927, 2.725, -3.854], [-3.854, 4.088, -3.854], [-13.488, 2.725, -3.854], [0.0, 4.088, -3.854], [-7.708, 0.0, -1.927], [-9.634, 1.362, -1.927], [-3.854, 0.0, -1.927], [-5.781, 1.362, -1.927], [0.0, 0.0, -1.927], [-1.927, 1.362, -1.927], [-11.561, 0.0, -1.927], [-13.488, 1.362, -1.927], [-5.781, 2.725, 0.0], [-7.708, 4.088, 0.0], [-1.927, 2.725, 0.0], [-3.854, 4.088, 0.0], [-13.488, 2.725, 0.0], [0.0, 4.088, 0.0], [-9.634, 2.725, 0.0], [-11.561, 4.088, 0.0], [-3.854, 0.0, 1.927], [-5.781, 1.362, 1.927], [0.0, 0.0, 1.927], [-1.927, 1.362, 1.927], [-11.561, 0.0, 1.927], [-13.488, 1.362, 1.927], [-7.708, 0.0, 1.927], [-9.634, 1.362, 1.927], [-1.927, 2.725, 3.854], [-3.854, 4.088, 3.854], [-13.488, 2.725, 3.854], [0.0, 4.088, 3.854], [-9.634, 2.725, 3.854], [-11.561, 4.088, 3.854], [-5.781, 2.725, 3.854], [-7.708, 4.088, 3.854], [0.0, -0.001, 5.781], [-1.925, 1.362, 5.786], [-11.564, 0.006, 5.784], [-13.482, 1.369, 5.784], [-7.699, 0.02, 5.748], [-9.636, 1.364, 5.78], [-3.84, -0.008, 5.8], [-5.768, 1.363, 5.778], [-7.706, 4.065, 7.638], [-0.004, 4.068, 7.69], [-3.835, 4.072, 7.748], [-11.548, 4.119, 7.746], [-9.65, 2.737, 7.693], [-13.475, 2.744, 7.706], [-5.753, 2.721, 7.702], [-1.926, 2.693, 7.736], [-7.618, 5.491, 9.447], [-15.397, 5.433, 9.598], [-11.565, 5.508, 9.675], [-3.843, 5.43, 9.684], [-13.499, 1.422, 9.634], [-9.606, 1.458, 9.687], [-5.719, 1.419, 9.642], [-1.907, 1.378, 9.686], [-9.767, 3.184, 11.352], [-7.751, 4.346, 11.513], [-15.347, 4.436, 11.802], [-11.848, 4.416, 11.914], [-3.786, 4.532, 12.027], [-7.031, 1.669, 12.03], [-2.469, 1.842, 12.347], [-13.257, 1.806, 12.332], [-5.031, 3.151, 13.552], [-5.012, 0.426, 13.556], [-10.704, 2.993, 13.617], [-0.111, 3.063, 13.756], [-10.886, 0.331, 13.617], [-0.105, 0.411, 13.805], [-8.067, 4.412, 14.269], [-2.609, 4.51, 14.61], [-13.137, 4.485, 14.659], [-6.788, 1.753, 15.157], [-1.701, 1.782, 15.502], [-11.919, 1.878, 15.712], [-9.356, 1.554, 15.44], [-14.534, 1.791, 15.948], [-4.282, 1.782, 15.804], [-5.425, 4.47, 16.409], [-0.181, 4.467, 16.764], [-10.499, 4.444, 16.539], [-2.798, 3.081, 17.636], [-13.054, 3.021, 17.819], [-7.984, 3.104, 17.312], [-2.804, 0.351, 17.546], [-13.017, 0.292, 17.616], [-7.9, 0.382, 17.407], [-5.418, 1.725, 18.42], [-0.228, 1.742, 18.656], [-10.425, 1.717, 18.453], [-1.345, 4.493, 19.417], [-11.593, 4.494, 19.545], [-6.459, 4.386, 19.226], [-3.916, 4.513, 19.678], [-14.182, 4.518, 19.74], [-9.022, 4.463, 19.573], [-2.885, 1.772, 20.499], [-12.984, 1.759, 20.562], [-7.919, 1.764, 20.468], [-0.26, 0.421, 21.5], [-10.389, 0.417, 21.563], [-5.455, 0.384, 21.438], [-0.238, 3.138, 21.513], [-10.367, 3.124, 21.598], [-5.395, 3.117, 21.46], [-2.787, 4.495, 22.386], [-12.998, 4.493, 22.489], [-7.969, 4.489, 22.473]]}}, {"contact_face": "(100)", "contact_strains_percent": [0.8, -5.0], "area_angstrom2": 84.0, "formula": "Ga50P49Pt44Y24", "electron_barrier_eV": 1.0, "hole_barrier_eV": 1.23, "interface_energy_J_per_m2": 0.66, "rough_electron_barriers_at_the_semiconductors_upper_and_lower_faces_from_the_field_in_its_middle_eV": [0.94, 1.05], "k_mesh": [4, 4, 1], "largest_force_eV_per_angstrom": 0.099, "relaxation_settled": true, "thickest_mixed_layer_angstrom": 0.1, "contact_atoms": 68, "contact_atoms_over_3.6_angstrom_from_the_semiconductors": 44, "structure_from_the_learned_potential": {"lattice_angstrom": [[-7.707, 0.0, 0.0], [-3.854, -10.9, 0.0], [1.769, 3.392, 38.964]], "species": ["Pt", "Pt", "Pt", "Pt", "Pt", "Pt", "Y", "Y", "Y", "Pt", "Pt", "Pt", "Pt", "Pt", "Pt", "Y", "Y", "P", "Pt", "Ga", "Y", "P", "Ga", "Ga", "P", "P", "P", "Ga", "Ga", "P", "Ga", "Ga", "Ga", "Ga", "Ga", "Ga", "P", "P", "P", "P", "Ga", "P", "Ga", "P", "Ga", "P", "Ga", "P", "Ga", "P", "Ga", "P", "Ga", "P", "Ga", "P", "Ga", "P", "Ga", "P", "Ga", "P", "Ga", "P", "Ga", "P", "Ga", "P", "Ga", "P", "Ga", "P", "Ga", "P", "Ga", "P", "Ga", "P", "Ga", "P", "Ga", "P", "Ga", "P", "Ga", "P", "Ga", "P", "Ga", "P", "Ga", "P", "Ga", "P", "Ga", "P", "P", "P", "P", "P", "Ga", "Ga", "Ga", "Ga", "Ga", "Ga", "Ga", "P", "Ga", "P", "P", "P", "Ga", "P", "Ga", "P", "P", "Ga", "Pt", "Y", "Y", "Y", "Pt", "Pt", "Pt", "Pt", "Pt", "Pt", "Y", "Y", "Y", "Pt", "Pt", "Pt", "Pt", "Pt", "Pt", "Y", "Y", "Y", "Pt", "Pt", "Pt", "Pt", "Pt", "Pt", "Y", "Y", "Y", "Pt", "Pt", "Pt", "Pt", "Pt", "Pt", "Y", "Y", "Y", "Pt", "Pt", "Pt", "Pt", "Pt", "Pt", "Y", "Y", "Y"], "cartesian_positions_angstrom": [[-4.021, -5.33, -15.746], [-7.671, -1.531, -15.59], [-7.949, -9.015, -15.628], [-2.109, 0.125, -15.703], [-9.724, -6.998, -15.429], [-6.035, -3.66, -15.267], [-3.086, -2.47, -14.593], [-10.661, -9.683, -14.493], [-7.202, -6.325, -14.332], [-5.882, -8.91, -13.848], [-4.148, -7.001, -13.673], [-2.373, -4.988, -13.564], [-3.918, 0.122, -13.625], [-5.836, -1.714, -13.4], [-8.056, -3.157, -13.417], [-5.092, -4.492, -12.372], [-1.298, -0.214, -12.25], [-3.895, -1.468, -11.796], [-10.046, -10.427, -11.842], [-2.118, -3.298, -11.696], [-9.9, -7.369, -11.734], [-7.316, -6.363, -11.602], [-5.459, -7.794, -11.589], [-7.058, -2.24, -11.207], [-5.64, -9.539, -9.799], [-9.516, -9.417, -9.703], [-5.894, -3.892, -9.657], [-3.812, -0.013, -9.752], [-4.009, -5.657, -9.732], [-2.078, -4.189, -9.545], [-7.73, -5.347, -9.527], [-7.508, -0.034, -9.574], [-1.931, -2.72, -7.692], [-5.784, -8.242, -7.734], [-9.655, -8.133, -7.686], [-5.722, -2.666, -7.671], [-3.807, -1.309, -7.75], [-7.689, -6.837, -7.712], [-3.918, -6.82, -7.69], [-7.686, -1.368, -7.665], [-7.683, -5.461, -5.78], [-9.643, -9.538, -5.791], [-3.855, -5.44, -5.76], [-5.789, -9.551, -5.786], [-3.857, 0.004, -5.782], [-5.765, -4.077, -5.788], [-0.006, 0.004, -5.757], [-1.913, -4.099, -5.782], [-5.781, -2.725, -3.854], [-7.708, -6.812, -3.854], [-1.927, -2.725, -3.854], [-3.854, -6.812, -3.854], [-5.781, -8.175, -3.854], [-3.854, -1.362, -3.854], [-9.634, -8.175, -3.854], [-7.708, -1.362, -3.854], [-3.854, 0.0, -1.927], [-5.781, -4.088, -1.927], [0.0, 0.0, -1.927], [-1.927, -4.088, -1.927], [-3.854, -5.45, -1.927], [-5.781, -9.538, -1.927], [-7.708, -5.45, -1.927], [-9.634, -9.538, -1.927], [-5.781, -8.175, 0.0], [-3.854, -1.362, 0.0], [-9.634, -8.175, 0.0], [-7.708, -1.362, 0.0], [-1.927, -2.725, 0.0], [-3.854, -6.812, 0.0], [-5.781, -2.725, 0.0], [-7.708, -6.812, 0.0], [-3.854, -5.45, 1.927], [-5.781, -9.538, 1.927], [-7.708, -5.45, 1.927], [-9.634, -9.538, 1.927], [-7.708, 0.0, 1.927], [-1.927, -4.088, 1.927], [-3.854, 0.0, 1.927], [-5.781, -4.088, 1.927], [-1.927, -2.725, 3.854], [-3.854, -6.812, 3.854], [-5.781, -2.725, 3.854], [-7.708, -6.812, 3.854], [-9.634, -8.175, 3.854], [-7.708, -1.362, 3.854], [-5.781, -8.175, 3.854], [-3.854, -1.362, 3.854], [-7.707, -0.03, 5.791], [-1.939, -4.07, 5.806], [-3.858, -0.012, 5.775], [-5.795, -4.099, 5.777], [-7.725, -5.434, 5.763], [-9.635, -9.551, 5.79], [-3.854, -5.425, 5.744], [-5.772, -9.556, 5.778], [-3.82, -6.782, 7.658], [-7.671, -6.796, 7.683], [-3.92, -1.411, 7.705], [-7.735, -1.42, 7.734], [-5.753, -8.129, 7.649], [-9.6, -8.126, 7.661], [-5.824, -2.782, 7.714], [-1.963, -2.759, 7.787], [-3.934, 0.057, 9.51], [-3.717, -5.418, 9.534], [-7.755, 0.051, 9.547], [-5.846, -9.544, 9.495], [-7.686, -5.584, 9.687], [-9.786, -9.37, 9.624], [-5.72, -4.101, 9.731], [-1.77, -4.056, 9.828], [-3.417, -7.808, 11.354], [-3.508, -1.136, 11.494], [-5.636, -2.411, 11.589], [-7.354, -0.795, 11.692], [-7.757, -7.101, 11.695], [-5.918, -8.801, 11.709], [-2.571, -5.438, 11.791], [-5.426, -5.605, 12.128], [-9.077, -9.865, 12.328], [-1.395, -2.79, 12.381], [-2.588, 0.213, 13.358], [-8.042, -5.525, 13.519], [-4.262, -9.073, 13.6], [-9.958, -7.336, 13.635], [-4.188, -1.934, 13.738], [-6.288, -3.523, 13.748], [-7.113, -0.896, 14.506], [-7.031, -8.122, 14.553], [-3.26, -4.602, 14.615], [-2.041, -1.757, 15.362], [-9.897, -9.234, 15.468], [-6.068, -5.523, 15.514], [-8.175, -3.882, 15.632], [-4.086, -7.36, 15.692], [-4.099, -0.131, 15.762], [-5.176, -10.046, 16.516], [-9.041, -6.436, 16.604], [-5.197, -2.742, 16.568], [-2.417, -3.51, 17.476], [-6.175, 0.004, 17.582], [-6.126, -7.322, 17.491], [-7.998, -1.915, 17.446], [-8.096, -9.084, 17.586], [-4.248, -5.45, 17.552], [-3.284, -0.907, 18.532], [-3.287, -8.214, 18.521], [-7.122, -4.555, 18.498], [-4.274, -3.602, 19.491], [-0.537, -0.071, 19.386], [-8.04, -7.171, 19.463], [-6.258, -1.826, 19.558], [-6.133, -8.999, 19.577], [-2.293, -5.377, 19.435], [-9.053, -10.006, 20.45], [-5.182, -6.364, 20.458], [-1.334, -2.713, 20.47], [-6.129, -3.692, 21.484], [-2.392, 0.072, 21.514], [-10.031, -7.286, 21.319], [-4.3, -1.757, 21.446], [-4.069, -9.287, 21.438], [-8.18, -5.382, 21.488], [-7.028, -0.952, 22.493], [-7.136, -8.208, 22.382], [-3.279, -4.538, 22.389]]}, "structure_relaxed_in_r2scan": {"lattice_angstrom": [[-7.707, 0.0, 0.0], [-3.854, -10.9, 0.0], [1.75, 3.373, 38.971]], "species": ["Pt", "Pt", "Pt", "Pt", "Pt", "Pt", "Y", "Y", "Y", "Pt", "Pt", "Pt", "Pt", "Pt", "Pt", "Y", "Y", "P", "Pt", "Ga", "Y", "P", "Ga", "Ga", "P", "P", "P", "Ga", "Ga", "P", "Ga", "Ga", "Ga", "Ga", "Ga", "Ga", "P", "P", "P", "P", "Ga", "P", "Ga", "P", "Ga", "P", "Ga", "P", "Ga", "P", "Ga", "P", "Ga", "P", "Ga", "P", "Ga", "P", "Ga", "P", "Ga", "P", "Ga", "P", "Ga", "P", "Ga", "P", "Ga", "P", "Ga", "P", "Ga", "P", "Ga", "P", "Ga", "P", "Ga", "P", "Ga", "P", "Ga", "P", "Ga", "P", "Ga", "P", "Ga", "P", "Ga", "P", "Ga", "P", "Ga", "P", "P", "P", "P", "P", "Ga", "Ga", "Ga", "Ga", "Ga", "Ga", "Ga", "P", "Ga", "P", "P", "P", "Ga", "P", "Ga", "P", "P", "Ga", "Pt", "Y", "Y", "Y", "Pt", "Pt", "Pt", "Pt", "Pt", "Pt", "Y", "Y", "Y", "Pt", "Pt", "Pt", "Pt", "Pt", "Pt", "Y", "Y", "Y", "Pt", "Pt", "Pt", "Pt", "Pt", "Pt", "Y", "Y", "Y", "Pt", "Pt", "Pt", "Pt", "Pt", "Pt", "Y", "Y", "Y", "Pt", "Pt", "Pt", "Pt", "Pt", "Pt", "Y", "Y", "Y"], "cartesian_positions_angstrom": [[-4.106, -5.328, -15.692], [-7.663, -1.433, -15.478], [-7.953, -8.98, -15.623], [-2.12, 0.158, -15.725], [-9.726, -6.933, -15.498], [-6.078, -3.617, -15.257], [-3.14, -2.481, -14.646], [-10.601, -9.59, -14.5], [-7.228, -6.295, -14.34], [-5.852, -8.883, -13.87], [-4.095, -7.025, -13.644], [-2.355, -4.991, -13.593], [-3.908, 0.127, -13.663], [-5.825, -1.696, -13.351], [-8.055, -3.175, -13.383], [-5.117, -4.47, -12.41], [-1.212, -0.343, -12.478], [-3.878, -1.442, -11.812], [-10.022, -10.324, -11.85], [-2.171, -3.319, -11.735], [-9.893, -7.329, -11.67], [-7.28, -6.405, -11.596], [-5.43, -7.833, -11.578], [-7.051, -2.279, -11.186], [-5.653, -9.564, -9.813], [-9.56, -9.46, -9.675], [-5.88, -3.915, -9.647], [-3.826, -0.005, -9.787], [-4.013, -5.638, -9.717], [-2.079, -4.184, -9.565], [-7.729, -5.356, -9.543], [-7.558, -0.093, -9.641], [-1.934, -2.724, -7.708], [-5.778, -8.262, -7.755], [-9.654, -8.138, -7.697], [-5.734, -2.662, -7.673], [-3.814, -1.308, -7.761], [-7.687, -6.84, -7.715], [-3.918, -6.829, -7.685], [-7.697, -1.361, -7.666], [-7.69, -5.458, -5.79], [-9.639, -9.533, -5.786], [-3.859, -5.451, -5.774], [-5.79, -9.547, -5.78], [-3.855, 0.0, -5.796], [-5.768, -4.077, -5.783], [-0.007, 0.008, -5.767], [-1.921, -4.098, -5.783], [-5.781, -2.725, -3.854], [-7.708, -6.812, -3.854], [-1.927, -2.725, -3.854], [-3.854, -6.812, -3.854], [-5.781, -8.175, -3.854], [-3.854, -1.362, -3.854], [-9.634, -8.175, -3.854], [-7.708, -1.362, -3.854], [-3.854, 0.0, -1.927], [-5.781, -4.088, -1.927], [0.0, 0.0, -1.927], [-1.927, -4.088, -1.927], [-3.854, -5.45, -1.927], [-5.781, -9.538, -1.927], [-7.708, -5.45, -1.927], [-9.634, -9.538, -1.927], [-5.781, -8.175, 0.0], [-3.854, -1.362, 0.0], [-9.634, -8.175, 0.0], [-7.708, -1.362, 0.0], [-1.927, -2.725, 0.0], [-3.854, -6.812, 0.0], [-5.781, -2.725, 0.0], [-7.708, -6.812, 0.0], [-3.854, -5.45, 1.927], [-5.781, -9.538, 1.927], [-7.708, -5.45, 1.927], [-9.634, -9.538, 1.927], [-7.708, 0.0, 1.927], [-1.927, -4.088, 1.927], [-3.854, 0.0, 1.927], [-5.781, -4.088, 1.927], [-1.927, -2.725, 3.854], [-3.854, -6.812, 3.854], [-5.781, -2.725, 3.854], [-7.708, -6.812, 3.854], [-9.634, -8.175, 3.854], [-7.708, -1.362, 3.854], [-5.781, -8.175, 3.854], [-3.854, -1.362, 3.854], [-7.707, -0.022, 5.796], [-1.936, -4.06, 5.806], [-3.855, -0.015, 5.784], [-5.792, -4.089, 5.774], [-7.723, -5.426, 5.769], [-9.633, -9.546, 5.783], [-3.851, -5.418, 5.746], [-5.774, -9.546, 5.779], [-3.825, -6.767, 7.651], [-7.676, -6.784, 7.681], [-3.914, -1.41, 7.701], [-7.734, -1.402, 7.729], [-5.756, -8.115, 7.66], [-9.605, -8.115, 7.659], [-5.826, -2.776, 7.729], [-1.96, -2.756, 7.802], [-3.924, 0.068, 9.508], [-3.753, -5.423, 9.556], [-7.741, 0.077, 9.544], [-5.842, -9.526, 9.5], [-7.708, -5.594, 9.717], [-9.764, -9.355, 9.621], [-5.742, -4.093, 9.744], [-1.789, -4.063, 9.83], [-3.466, -7.804, 11.41], [-3.523, -1.151, 11.479], [-5.616, -2.414, 11.602], [-7.348, -0.803, 11.664], [-7.779, -7.098, 11.714], [-5.956, -8.823, 11.73], [-2.613, -5.436, 11.79], [-5.468, -5.609, 12.186], [-9.06, -9.868, 12.306], [-1.408, -2.786, 12.383], [-2.577, 0.189, 13.348], [-8.082, -5.512, 13.546], [-4.294, -9.073, 13.608], [-9.904, -7.393, 13.612], [-4.162, -2.025, 13.804], [-6.314, -3.503, 13.726], [-7.153, -0.868, 14.487], [-7.054, -8.142, 14.603], [-3.217, -4.624, 14.659], [-2.005, -1.762, 15.359], [-9.899, -9.258, 15.464], [-6.047, -5.541, 15.456], [-8.143, -3.895, 15.668], [-4.024, -7.354, 15.7], [-4.105, -0.181, 15.764], [-5.166, -10.057, 16.53], [-9.028, -6.418, 16.646], [-5.217, -2.748, 16.536], [-2.395, -3.497, 17.509], [-6.194, 0.053, 17.618], [-6.104, -7.317, 17.479], [-7.971, -1.904, 17.433], [-8.075, -9.089, 17.544], [-4.277, -5.41, 17.546], [-3.294, -0.924, 18.528], [-3.299, -8.21, 18.527], [-7.097, -4.536, 18.525], [-4.229, -3.581, 19.52], [-0.569, -0.114, 19.414], [-8.033, -7.183, 19.452], [-6.253, -1.835, 19.547], [-6.13, -9.009, 19.592], [-2.314, -5.423, 19.421], [-9.046, -10.0, 20.42], [-5.19, -6.374, 20.48], [-1.35, -2.701, 20.504], [-6.102, -3.691, 21.489], [-2.394, 0.108, 21.582], [-10.003, -7.309, 21.344], [-4.32, -1.701, 21.44], [-4.04, -9.302, 21.461], [-8.184, -5.36, 21.459], [-7.004, -0.925, 22.517], [-7.192, -8.176, 22.404], [-3.295, -4.533, 22.386]]}}, {"contact_face": "(100)", "contact_strains_percent": [6.9, 0.8], "area_angstrom2": 63.0, "formula": "Ga41P42Pt22Y14", "electron_barrier_eV": 1.15, "hole_barrier_eV": 1.08, "interface_energy_J_per_m2": 0.5, "rough_electron_barriers_at_the_semiconductors_upper_and_lower_faces_from_the_field_in_its_middle_eV": [0.75, 1.56], "k_mesh": [6, 2, 1], "largest_force_eV_per_angstrom": 0.02, "relaxation_settled": true, "thickest_mixed_layer_angstrom": 1.4, "contact_atoms": 36, "contact_atoms_over_3.6_angstrom_from_the_semiconductors": 16, "structure_from_the_learned_potential": {"lattice_angstrom": [[0.0, 5.45, 0.0], [-11.561, 0.0, 0.0], [-0.432, 2.551, 38.139]], "species": ["Pt", "Pt", "Pt", "Pt", "Y", "Y", "Pt", "Ga", "Ga", "Pt", "Y", "P", "Y", "P", "P", "P", "P", "Ga", "Ga", "P", "Ga", "P", "P", "Ga", "P", "Ga", "Ga", "Ga", "Ga", "Ga", "P", "P", "P", "Ga", "P", "Ga", "P", "Ga", "P", "Ga", "P", "Ga", "P", "Ga", "P", "Ga", "P", "Ga", "P", "Ga", "P", "Ga", "P", "Ga", "P", "Ga", "P", "Ga", "P", "Ga", "P", "Ga", "P", "Ga", "P", "Ga", "P", "Ga", "P", "Ga", "P", "Ga", "P", "Ga", "P", "P", "P", "Ga", "Ga", "P", "Ga", "Ga", "Ga", "P", "P", "P", "Ga", "Y", "P", "P", "Ga", "Ga", "Ga", "P", "Y", "Pt", "Pt", "Pt", "Pt", "Y", "Y", "Pt", "Pt", "Pt", "Pt", "Y", "Y", "Pt", "Pt", "Pt", "Pt", "Y", "Y", "Pt", "Pt", "Pt", "Pt", "Y", "Y"], "cartesian_positions_angstrom": [[-4.849, 4.768, -16.801], [-10.675, 4.864, -16.897], [-1.956, 4.718, -16.742], [-7.678, 4.678, -16.831], [-6.392, 2.007, -16.157], [-0.482, 2.094, -16.132], [-9.316, 3.03, -15.261], [-3.402, 0.498, -15.096], [-9.025, 0.273, -15.093], [-3.536, 3.043, -15.049], [-0.57, 4.851, -14.02], [-1.808, 1.987, -13.725], [-5.879, 4.65, -13.764], [-5.307, 1.899, -13.678], [-10.23, 1.606, -13.645], [-7.681, 4.088, -11.701], [-3.873, 4.264, -11.636], [-9.651, 2.75, -11.571], [-1.978, 2.856, -11.469], [0.008, 4.152, -11.464], [-5.687, 2.765, -11.383], [-9.6, 1.36, -9.659], [-1.94, 1.391, -9.626], [-7.711, 5.392, -9.718], [-5.783, 1.318, -9.596], [-3.84, 5.452, -9.637], [0.009, 5.508, -9.588], [-9.618, 2.729, -7.726], [-5.784, 2.731, -7.695], [-1.921, 2.746, -7.7], [-7.702, 4.096, -7.726], [-3.852, 4.091, -7.701], [-11.549, 4.1, -7.689], [0.008, 0.005, -5.772], [-1.922, 1.365, -5.78], [-7.708, 0.002, -5.791], [-9.63, 1.369, -5.786], [-3.85, 0.004, -5.781], [-5.78, 1.362, -5.775], [-9.634, 2.725, -3.854], [0.0, 4.088, -3.854], [-5.781, 2.725, -3.854], [-7.708, 4.088, -3.854], [-1.927, 2.725, -3.854], [-3.854, 4.088, -3.854], [-7.708, 0.0, -1.927], [-9.634, 1.362, -1.927], [-3.854, 0.0, -1.927], [-5.781, 1.362, -1.927], [0.0, 0.0, -1.927], [-1.927, 1.362, -1.927], [-5.781, 2.725, 0.0], [-7.708, 4.088, 0.0], [-1.927, 2.725, 0.0], [-3.854, 4.088, 0.0], [-9.634, 2.725, 0.0], [0.0, 4.088, 0.0], [-3.854, 0.0, 1.927], [-5.781, 1.362, 1.927], [0.0, 0.0, 1.927], [-1.927, 1.362, 1.927], [-7.708, 0.0, 1.927], [-9.634, 1.362, 1.927], [-1.927, 2.725, 3.854], [-3.854, 4.088, 3.854], [-9.634, 2.725, 3.854], [0.0, 4.088, 3.854], [-5.781, 2.725, 3.854], [-7.708, 4.088, 3.854], [-0.006, 0.01, 5.747], [-1.944, 1.356, 5.799], [-7.708, 0.009, 5.746], [-9.638, 1.35, 5.762], [-3.857, -0.016, 5.807], [-5.771, 1.356, 5.799], [-7.727, 4.067, 7.636], [-11.556, 4.069, 7.639], [-9.642, 2.706, 7.667], [-1.901, 2.733, 7.707], [-3.861, 4.073, 7.824], [-5.819, 2.732, 7.707], [-7.749, 5.369, 9.557], [-11.536, 5.367, 9.564], [-9.644, 1.326, 9.572], [-1.886, 1.372, 9.649], [-5.84, 1.372, 9.65], [-3.861, 5.452, 9.789], [-3.868, 2.649, 11.389], [-7.713, 4.153, 11.537], [-0.019, 4.145, 11.544], [-9.648, 2.476, 11.63], [-6.781, 2.013, 11.845], [-0.951, 2.001, 11.842], [-3.854, 5.27, 12.226], [-9.644, 4.851, 13.392], [-2.483, 1.777, 13.752], [-5.266, 1.805, 13.766], [-8.242, 1.875, 13.853], [-11.071, 1.87, 13.861], [-6.024, 4.509, 13.967], [-1.698, 4.492, 13.989], [-9.648, 3.291, 15.803], [-3.846, 3.158, 15.683], [-3.891, 0.482, 15.713], [-9.663, 0.63, 15.977], [-0.906, 1.844, 16.49], [-6.808, 1.837, 16.465], [-8.227, 4.57, 17.683], [-2.384, 4.556, 17.451], [-11.084, 4.539, 17.69], [-5.35, 4.501, 17.46], [-9.597, 1.895, 18.505], [-3.866, 1.865, 18.33], [-6.685, 3.197, 19.411], [-1.139, 3.24, 19.433], [-6.61, 0.511, 19.343], [-1.085, 0.55, 19.34], [-9.668, 4.582, 20.246], [-3.87, 4.604, 20.238]]}, "structure_relaxed_in_r2scan": {"lattice_angstrom": [[0.0, 5.45, 0.0], [-11.561, 0.0, 0.0], [-0.452, 2.522, 38.16]], "species": ["Pt", "Pt", "Pt", "Pt", "Y", "Y", "Pt", "Ga", "Ga", "Pt", "Y", "P", "Y", "P", "P", "P", "P", "Ga", "Ga", "P", "Ga", "P", "P", "Ga", "P", "Ga", "Ga", "Ga", "Ga", "Ga", "P", "P", "P", "Ga", "P", "Ga", "P", "Ga", "P", "Ga", "P", "Ga", "P", "Ga", "P", "Ga", "P", "Ga", "P", "Ga", "P", "Ga", "P", "Ga", "P", "Ga", "P", "Ga", "P", "Ga", "P", "Ga", "P", "Ga", "P", "Ga", "P", "Ga", "P", "Ga", "P", "Ga", "P", "Ga", "P", "P", "P", "Ga", "Ga", "P", "Ga", "Ga", "Ga", "P", "P", "P", "Ga", "Y", "P", "P", "Ga", "Ga", "Ga", "P", "Y", "Pt", "Pt", "Pt", "Pt", "Y", "Y", "Pt", "Pt", "Pt", "Pt", "Y", "Y", "Pt", "Pt", "Pt", "Pt", "Y", "Y", "Pt", "Pt", "Pt", "Pt", "Y", "Y"], "cartesian_positions_angstrom": [[-4.855, 4.811, -16.857], [-10.676, 4.89, -16.871], [-1.974, 4.767, -16.791], [-7.678, 4.692, -16.874], [-6.396, 2.062, -16.196], [-0.485, 2.183, -16.093], [-9.321, 3.052, -15.241], [-3.436, 0.539, -15.143], [-8.993, 0.249, -15.107], [-3.541, 3.119, -15.089], [-0.567, 4.937, -13.999], [-1.844, 2.018, -13.744], [-5.932, 4.694, -13.758], [-5.322, 1.929, -13.704], [-10.158, 1.566, -13.64], [-7.685, 4.063, -11.673], [-3.88, 4.254, -11.626], [-9.646, 2.718, -11.579], [-1.995, 2.828, -11.478], [0.001, 4.108, -11.477], [-5.685, 2.746, -11.4], [-9.609, 1.34, -9.658], [-1.944, 1.373, -9.623], [-7.709, 5.383, -9.708], [-5.784, 1.307, -9.594], [-3.844, 5.435, -9.627], [-0.002, 5.484, -9.606], [-9.624, 2.72, -7.732], [-5.788, 2.723, -7.7], [-1.922, 2.735, -7.702], [-7.706, 4.088, -7.72], [-3.855, 4.08, -7.694], [-11.554, 4.093, -7.694], [0.007, 0.001, -5.779], [-1.923, 1.36, -5.777], [-7.711, -0.002, -5.793], [-9.632, 1.368, -5.786], [-3.852, 0.001, -5.784], [-5.782, 1.358, -5.772], [-9.634, 2.725, -3.854], [0.0, 4.088, -3.854], [-5.781, 2.725, -3.854], [-7.708, 4.088, -3.854], [-1.927, 2.725, -3.854], [-3.854, 4.088, -3.854], [-7.708, 0.0, -1.927], [-9.634, 1.362, -1.927], [-3.854, 0.0, -1.927], [-5.781, 1.362, -1.927], [0.0, 0.0, -1.927], [-1.927, 1.362, -1.927], [-5.781, 2.725, 0.0], [-7.708, 4.088, 0.0], [-1.927, 2.725, 0.0], [-3.854, 4.088, 0.0], [-9.634, 2.725, 0.0], [0.0, 4.088, 0.0], [-3.854, 0.0, 1.927], [-5.781, 1.362, 1.927], [0.0, 0.0, 1.927], [-1.927, 1.362, 1.927], [-7.708, 0.0, 1.927], [-9.634, 1.362, 1.927], [-1.927, 2.725, 3.854], [-3.854, 4.088, 3.854], [-9.634, 2.725, 3.854], [0.0, 4.088, 3.854], [-5.781, 2.725, 3.854], [-7.708, 4.088, 3.854], [-0.004, 0.007, 5.757], [-1.936, 1.363, 5.796], [-7.704, 0.007, 5.757], [-9.634, 1.351, 5.756], [-3.854, -0.01, 5.803], [-5.771, 1.363, 5.797], [-7.724, 4.066, 7.651], [-11.545, 4.069, 7.653], [-9.635, 2.697, 7.672], [-1.893, 2.728, 7.72], [-3.854, 4.065, 7.787], [-5.815, 2.725, 7.723], [-7.754, 5.362, 9.583], [-11.516, 5.367, 9.586], [-9.633, 1.332, 9.575], [-1.856, 1.363, 9.644], [-5.855, 1.357, 9.648], [-3.852, 5.447, 9.709], [-3.869, 2.519, 11.386], [-7.724, 4.135, 11.568], [0.036, 4.134, 11.569], [-9.636, 2.397, 11.683], [-6.763, 2.023, 11.887], [-0.967, 2.041, 11.868], [-3.837, 5.119, 12.059], [-9.625, 4.847, 13.45], [-2.474, 1.852, 13.807], [-5.258, 1.872, 13.83], [-8.223, 1.849, 13.884], [-11.091, 1.826, 13.872], [-5.898, 4.576, 13.944], [-1.783, 4.567, 13.953], [-9.677, 3.274, 15.819], [-3.825, 3.203, 15.74], [-3.869, 0.554, 15.792], [-9.678, 0.644, 15.997], [-0.92, 1.885, 16.513], [-6.809, 1.863, 16.492], [-8.274, 4.558, 17.691], [-2.425, 4.599, 17.55], [-11.097, 4.542, 17.686], [-5.339, 4.532, 17.491], [-9.598, 1.864, 18.541], [-3.892, 1.921, 18.399], [-6.723, 3.226, 19.411], [-1.108, 3.292, 19.488], [-6.656, 0.522, 19.326], [-1.026, 0.592, 19.365], [-9.714, 4.557, 20.284], [-3.883, 4.648, 20.233]]}}], "notes_on_the_results": {"notes": ["in cell 2 the two interfaces together are rich in the semiconductor's anions, as the search could choose among a face's endings and add atoms; a real contact with fewer to draw on could have another barrier", "the chemical potentials given are in the middle of the range that the two crystals allow; the search could add or remove atoms at those, as if from a reservoir, and the interface energy includes what that gained; had the two crystals been their only source, with pure elements left over, the same cells would give about 1.1 J/m², or less if those elements reacted in turn"]}, "run_times": ["structure search with the learned potential PET-MAD, 4 runs (85 to 167 atoms): 401 to 885 s each on 16 vCPUs (AMD EPYC, Intel Xeon).", "r²SCAN relaxation in our DFT code, 4 runs (85 to 167 atoms): 82 to 374 s each on 16 vCPUs (AMD EPYC, Intel Xeon).", "r²SCAN single point in our DFT code (85 atoms): 503 s on 16 vCPUs (Intel Xeon).", "r²SCAN single point in our DFT code, 2 runs (119 to 163 atoms): 94 to 188 s each on 16 vCPUs (AMD EPYC).", "r²SCAN single point in our DFT code (167 atoms): 131 s on 60 vCPUs (AMD EPYC)."]}